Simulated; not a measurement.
{"formula": "LaSbS", "space_group": "P4/nmm", "property": "plasma frequency and Fermi velocity", "method": {"name": "r²SCAN+rVV10", "program": "The DFT code and BoltzTraP2 26.3.1", "known_error": "In our tests on 28 metals, its plasma frequencies missed the measured ones by 13% in the median and were mostly too high, most of all in the magnets Fe and FeSn, at 1.7 and 2.6 times the measured."}, "caution": "Some of these results are doubtful; see the notes after them.", "values": {"plasma_frequency_eV": null, "rms_fermi_velocity_1e5_m_per_s": null, "resistivity_times_mean_free_path_1e-16_ohm_m2": null}, "structure": {"origin_choice": 2, "cell": {"a": 4.179, "c": 9.033}, "sites": [["La", "2c", 0.25, 0.25, 0.3067], ["Sb", "2a", 0.75, 0.25, 0], ["S", "2c", 0.25, 0.25, 0.6287]], "relaxed_in": "r²SCAN+rVV10", "starting_structure": "a calculated one from the Open Quantum Materials Database"}, "ground_state": {"method": "r²SCAN+rVV10", "program": "dft", "energy_above_hull_meV_per_atom": 0, "magnetic_order": "none"}, "notes_on_the_results": {"notes": ["The sums over the Fermi surface are at 300 K, without spin–orbit coupling. The plasma frequency is Drude's, unscreened. All electrons are taken to have one mean free path λ, which isn't calculated. Correlations that make electrons heavier are left out. The figures below failed a check, so they are only a guide, and aren't given as values.", "The plasma frequency is 5.23 eV in the ab plane and 0.36 along c, with a root mean square of 4.27. The root-mean-square velocity is 12.7 × 10⁵ m/s. On their own k-mesh, these sums have 0.11 states per eV and atom at the Fermi level.", "The resistivity times λ is 26.3 × 10⁻¹⁶ Ω m² in the ab plane and 1700 along c, with a harmonic mean of 39.1. A product of over 999 isn't given as a value, since it is only rough, and the k-mesh's noise can make it far too low.", "These figures aren't settled: between the two densest k-meshes that were used, the lowest, the middle and the highest plasma frequency differ by 0.12, 0.72 and 0.72 eV, and their root mean square by 14%.", "These figures fail our check of the slopes at some points, where the interpolated ones are about 10% too shallow."]}, "run_times": {"this_property": ["r²SCAN+rVV10 single point with band energies, 2 runs (6 atoms, 294 k-points): 14 s (bands at 60 k-points) and 17 s (bands at 126 k-points) on 4 vCPUs (AMD EPYC).", "r²SCAN+rVV10 single point with band energies, 17 runs (6 atoms, 294 k-points): from 7 s (bands at 320 k-points) to 55 s (bands at 2,552 k-points) on 16 vCPUs, summing to 7.5 min.", "BoltzTraP2, band interpolation and Boltzmann transport, 5 runs (6 atoms): from 4 s (2 bands, 60 irreducible k-points) to 28 s (3 bands, 2,040 irreducible k-points) on 4 vCPUs (Intel Xeon), summing to 52 s.", "BoltzTraP2, band interpolation and Boltzmann transport, 2 runs (6 atoms, 3 bands): 1.9 min (5,552 irreducible k-points) and 21 min (15,312 irreducible k-points) on 32 vCPUs.", "Together these used 14 vCPU-hours."]}}